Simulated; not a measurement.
{"material": "amorphous SiO₂/largely crystalline HfO₂ with an oxide layer of 75% Lu and 25% Sr", "family": "dipole layers between amorphous silica and largely crystalline hafnia", "design": {"dopant": "Lu", "codopant": "Sr", "share": 25}, "added_cations_1e14_per_cm2": {"Lu": 5.44, "Sr": 1.81}, "method": "Learned potentials made this structure. NEP89 quenched the two films, and PET-MAD relaxed them, and then, with every mass set to 25 u, melted the middle of the stack at 5000 K, held it at 3200 K for 4.5 ps, cooled it to 1400 K in 9 ps and then to 100 K, and relaxed it. r²SCAN at 500 eV (PAW, Γ point, dipole correction) then relaxed it for up to 12 steps, towards 0.12 eV/Å. Atoms tagged 0 stayed where the potentials put them, and those tagged 2 moved as one body. The undoped stacks' and crystalline oxides' values were calculated beforehand in the DFT code, with the same PAW files. A threshold shift is the vacuum step of a blank, which is the same stack with a layer of HfO₂, less this stack's.", "check_against_measurements": "This method missed its check: for six elements, differences between mean shifts were 0.32 V off, where 0.25 was allowed and predicting no change gives 0.44. That supports a large change's direction, and not its size. The other quantities are unchecked. No measured shift was compared for Lu. Measured with Sr alone, in other stacks: the most negative of five caps of unknown dose (Kirsch et al., Applied Physics Letters, 2008), whose shifts were 0.25 to 0.6 V in size (Sivasubramani et al., VLSI Symposium 2007).", "limits": "There is no silicon channel, gate metal or fixed charge, and the layer was put at the interface by hand. The potentials have no explicit long-range electrostatics. PET-MAD's energies favour large dipoles more than r²SCAN's do, so it probably exaggerates differences between layers. The slab's free faces can set its gap. The melt's height is fixed by an assumed volume for each oxide, which the added thickness mostly repeats.", "note": "This is one small glass. Its step scatters from glass to glass by 0.6 to 1.2 V, depending on the layer, so only the mean of many is a prediction. A state's shares are as the DFT code divides it among the atoms, and another division would give other shares.", "zero_of_the_shifts": "The blank only adds HfO₂ to HfO₂, which should shift nothing, yet its vacuum step lies 0.26 ± 0.05 V from that of the stack with no layer, for an unknown cause. So the zero of these shifts is unsure by about that much, and those from the blank were mostly more negative than the measured ones.", "threshold_shift_of_all_cells_V": {"mean": -0.418, "standard_error": 0.079, "cells": 126, "mean_from_the_stack_with_no_layer": -0.154}, "r2SCAN": {"vacuum_step_hafnia_less_silica_eV": -2.091, "slab_gap_eV": 2.965, "highest_filled_state_shares": {"Si": 0.05, "O": 0.94, "Hf": 0.0, "Sr": 0.01, "Lu": 0.0}, "lowest_empty_state_shares": {"Si": 0.0, "O": 0.41, "Hf": 0.59, "Sr": 0.0, "Lu": 0.0}, "threshold_shift_V": 1.129, "largest_force_left_eV_per_angstrom": 0.094, "dopants": {"Lu": {"effective_coordination_number": 5.19, "oxygen_bond_angstrom": 2.203, "share_of_its_oxygens_on_Si": 0.69, "share_of_its_oxygens_on_Hf": 0.45}, "Sr": {"effective_coordination_number": 5.17, "oxygen_bond_angstrom": 2.531, "share_of_its_oxygens_on_Si": 1.0, "share_of_its_oxygens_on_Hf": 0.0}}, "Si_O_Si_bridges": 37, "oxygens_on_one_Si": 22, "O_O_bonds": 0}, "structure_from_the_learned_potentials": {"cell_angstrom": [10.5, 10.5, 29.0], "elements": "Si O Si O O Si Si O Si O O O O Si O Si O O O O Si O Si O O Si Si Si O O O O Si O O Si O O O Si O O O Si O Si O O O O O O O Si Si O O O O O O O Si Si Si O Si O O Si O O Hf Hf Hf Hf Hf O O O Hf Hf O Hf Hf O O O O O O Hf O O O O O O Hf Hf O Hf O O O O O O Hf O O O Hf O Hf O Hf Hf O O O O O Hf O Hf O O O O O Hf Hf O Hf Hf O O O O O O O O Sr O Sr O Lu O O O Lu Lu O Lu O O O Lu O O Lu", "tags": "1111001010010000000001011110000101010010101000101011001100011111111100112221222221112211211212121111121211121212221211212212121212211221211121221111111111111111111", "positions_angstrom": [[7.314, 4.796, 9.146], [2.642, 1.46, 11.914], [1.642, 0.314, 15.818], [2.647, 1.658, 15.912], [0.617, 8.298, 5.743], [5.634, 7.336, 8.424], [5.353, 4.555, 11.552], [6.863, 6.361, 8.874], [6.368, 1.256, 14.586], [8.092, 10.269, 7.82], [0.619, 5.64, 5.879], [4.845, 7.88, 9.731], [3.835, 1.949, 5.253], [0.667, 4.243, 6.709], [4.625, 6.351, 7.598], [8.202, 0.136, 6.225], [4.425, 3.103, 7.495], [7.179, 9.641, 5.413], [0.771, 4.534, 8.308], [8.822, 2.155, 8.454], [4.677, 1.736, 8.333], [6.181, 4.144, 10.206], [8.435, 2.931, 7.087], [2.467, 10.23, 9.878], [6.41, 4.829, 12.846], [2.591, 3.099, 12.077], [3.513, 0.605, 10.802], [1.352, 7.004, 6.339], [7.817, 1.752, 6.102], [5.42, 7.312, 5.252], [9.778, 3.491, 6.387], [7.626, 6.254, 14.677], [3.579, 0.453, 5.896], [7.904, 6.388, 17.737], [2.006, 3.444, 6.276], [3.694, 7.038, 10.659], [9.753, 10.49, 5.745], [1.272, 7.04, 7.973], [4.706, 5.987, 11.369], [5.799, 8.831, 5.818], [4.644, 10.254, 11.53], [2.869, 7.014, 5.791], [0.166, 0.524, 16.501], [7.788, 0.97, 8.868], [6.238, 1.427, 8.657], [0.658, 9.84, 6.241], [8.716, 4.574, 9.831], [2.009, 0.063, 5.686], [0.295, 6.162, 10.383], [0.725, 9.852, 7.85], [7.943, 0.45, 10.378], [2.732, 9.812, 16.617], [3.978, 0.544, 7.474], [3.627, 3.347, 6.099], [10.029, 6.427, 11.793], [0.914, 1.755, 8.963], [5.976, 8.555, 7.411], [4.214, 4.76, 5.5], [7.401, 4.099, 7.61], [1.701, 3.821, 10.986], [8.938, 10.259, 12.679], [4.028, 1.791, 9.789], [6.171, 6.122, 13.972], [1.323, 5.951, 9.154], [9.285, 0.57, 11.355], [4.233, 3.533, 12.123], [1.048, 0.201, 9.244], [9.035, 7.682, 11.825], [4.566, 9.791, 5.335], [4.319, 6.324, 5.995], [2.118, 3.461, 13.571], [2.824, 6.05, 9.675], [6.926, 4.366, 22.216], [9.513, 2.613, 23.315], [4.263, 9.615, 23.308], [9.941, 2.74, 19.618], [9.516, 9.613, 23.313], [8.366, 0.866, 23.741], [5.517, 6.114, 21.732], [2.795, 6.115, 21.928], [1.679, 4.366, 22.219], [3.861, 6.101, 20.076], [6.617, 4.057, 17.391], [6.178, 2.687, 19.094], [9.512, 6.112, 23.314], [5.557, 4.369, 23.692], [6.804, 1.096, 20.182], [4.308, 2.017, 18.591], [0.307, 7.868, 23.681], [6.87, 7.69, 20.112], [1.143, 2.555, 18.823], [1.68, 7.866, 22.211], [0.769, 8.49, 17.902], [8.365, 4.366, 23.743], [5.51, 10.392, 14.867], [0.306, 4.361, 23.689], [8.478, 9.38, 17.804], [9.5, 0.76, 19.499], [9.578, 7.707, 17.196], [5.078, 5.383, 17.16], [4.733, 4.501, 19.079], [6.928, 7.861, 22.213], [2.878, 7.889, 11.681], [2.792, 2.618, 21.931], [1.454, 10.096, 14.363], [9.547, 4.675, 19.035], [5.692, 7.511, 13.391], [0.268, 2.608, 21.733], [2.897, 3.385, 18.562], [8.047, 6.112, 21.921], [9.576, 7.674, 19.598], [5.514, 2.624, 21.732], [6.93, 0.866, 22.213], [2.792, 9.617, 21.92], [10.457, 9.546, 19.562], [5.556, 0.867, 23.68], [8.682, 0.771, 16.997], [2.831, 8.895, 18.481], [8.366, 7.859, 23.741], [5.388, 2.31, 15.418], [8.042, 2.618, 21.926], [3.116, 7.87, 23.738], [4.687, 9.635, 18.416], [4.263, 2.617, 23.318], [2.534, 7.662, 20.104], [1.677, 0.866, 22.214], [7.151, 4.322, 20.125], [3.116, 0.864, 23.739], [9.394, 5.077, 12.527], [0.265, 9.617, 21.727], [5.557, 7.866, 23.684], [8.26, 6.195, 19.733], [8.615, 4.465, 17.052], [3.116, 4.369, 23.748], [4.265, 6.116, 23.317], [9.568, 5.968, 14.496], [5.515, 9.612, 21.725], [4.162, 6.888, 18.185], [3.37, 4.352, 16.846], [2.406, 4.661, 20.056], [0.272, 6.111, 21.734], [10.118, 5.819, 16.467], [0.306, 0.861, 23.687], [8.039, 9.613, 21.931], [3.749, 9.115, 13.506], [9.625, 8.036, 15.212], [6.779, 8.957, 11.712], [6.668, 1.038, 17.732], [8.241, 3.281, 13.107], [1.807, 10.259, 19.54], [7.875, 1.106, 15.27], [9.476, 2.155, 11.668], [10.382, 8.946, 13.441], [4.603, 0.636, 16.767], [10.469, 10.363, 10.488], [3.627, 3.377, 14.921], [6.694, 1.877, 13.148], [5.116, 5.486, 15.118], [8.929, 3.999, 15.065], [6.598, 9.716, 19.232], [0.455, 6.832, 13.154], [8.886, 2.611, 17.824], [10.452, 3.278, 10.039]]}, "structure_after_r2SCAN": {"cell_angstrom": [10.5, 10.5, 29.0], "elements": "Si O Si O O Si Si O Si O O O O Si O Si O O O O Si O Si O O Si Si Si O O O O Si O O Si O O O Si O O O Si O Si O O O O O O O Si Si O O O O O O O Si Si Si O Si O O Si O O Hf Hf Hf Hf Hf O O O Hf Hf O Hf Hf O O O O O O Hf O O O O O O Hf Hf O Hf O O O O O O Hf O O O Hf O Hf O Hf Hf O O O O O Hf O Hf O O O O O Hf Hf O Hf Hf O O O O O O O O Sr O Sr O Lu O O O Lu Lu O Lu O O O Lu O O Lu", "tags": "1111001010010000000001011110000101010010101000101011001100011111111100112221222221112211211212121111121211121212221211212212121212211221211121221111111111111111111", "positions_angstrom": [[7.261, 4.782, 9.127], [2.637, 1.417, 11.892], [1.912, 0.12, 15.596], [2.929, 1.442, 15.682], [0.617, 8.298, 5.743], [5.634, 7.336, 8.424], [5.34, 4.475, 11.486], [6.863, 6.361, 8.874], [6.609, 1.077, 14.348], [8.092, 10.269, 7.82], [0.619, 5.64, 5.879], [4.852, 7.823, 9.76], [3.835, 1.949, 5.253], [0.667, 4.243, 6.709], [4.625, 6.351, 7.598], [8.202, 0.136, 6.225], [4.425, 3.103, 7.495], [7.179, 9.641, 5.413], [0.771, 4.534, 8.308], [8.822, 2.155, 8.454], [4.677, 1.736, 8.333], [6.046, 4.118, 10.07], [8.435, 2.931, 7.087], [2.518, 10.186, 9.85], [6.526, 4.692, 12.665], [2.579, 3.05, 12.05], [3.537, 0.564, 10.798], [1.352, 7.004, 6.339], [7.817, 1.752, 6.102], [5.42, 7.312, 5.252], [9.778, 3.491, 6.387], [7.834, 5.954, 14.55], [3.579, 0.453, 5.896], [8.221, 6.137, 17.512], [2.006, 3.444, 6.276], [3.697, 6.983, 10.662], [9.753, 10.49, 5.745], [1.272, 7.04, 7.973], [4.633, 5.896, 11.433], [5.799, 8.831, 5.818], [4.661, 10.212, 11.54], [2.869, 7.014, 5.791], [0.454, 0.332, 16.31], [7.788, 0.97, 8.868], [6.238, 1.427, 8.657], [0.658, 9.84, 6.241], [8.621, 4.516, 9.885], [2.009, 0.063, 5.686], [0.258, 6.091, 10.249], [0.725, 9.852, 7.85], [8.022, 0.41, 10.356], [3.026, 9.579, 16.334], [3.978, 0.544, 7.474], [3.627, 3.347, 6.099], [10.012, 6.28, 11.65], [0.885, 1.702, 9.053], [5.976, 8.555, 7.411], [4.214, 4.76, 5.5], [7.401, 4.099, 7.61], [1.743, 3.808, 10.95], [9.072, 10.114, 12.629], [4.042, 1.769, 9.8], [6.385, 5.946, 13.816], [1.358, 5.923, 9.106], [9.377, 0.458, 11.314], [4.261, 3.445, 12.162], [1.081, 0.144, 9.25], [9.033, 7.53, 11.77], [4.566, 9.791, 5.335], [4.319, 6.324, 5.995], [2.132, 3.414, 13.554], [2.843, 6.014, 9.654], [7.322, 4.087, 21.933], [9.909, 2.334, 23.032], [4.659, 9.336, 23.024], [10.279, 2.482, 19.378], [9.911, 9.334, 23.029], [8.762, 0.588, 23.457], [5.912, 5.835, 21.449], [3.191, 5.836, 21.644], [2.075, 4.087, 21.936], [4.209, 5.828, 19.798], [6.943, 3.796, 17.113], [6.554, 2.417, 18.805], [9.908, 5.833, 23.031], [5.953, 4.09, 23.408], [7.179, 0.823, 19.899], [4.662, 1.751, 18.353], [0.702, 7.589, 23.398], [7.248, 7.431, 19.845], [1.466, 2.307, 18.544], [2.075, 7.587, 21.928], [1.103, 8.248, 17.609], [8.761, 4.087, 23.46], [5.842, 10.17, 14.645], [0.702, 4.082, 23.406], [8.804, 9.18, 17.564], [9.887, 0.518, 19.318], [9.885, 7.491, 16.947], [5.406, 5.118, 16.922], [5.097, 4.238, 18.836], [7.324, 7.582, 21.93], [2.865, 7.85, 11.667], [3.188, 2.339, 21.648], [1.667, 9.913, 14.154], [9.931, 4.429, 18.787], [5.929, 7.37, 13.317], [0.664, 2.329, 21.45], [3.236, 3.097, 18.311], [8.443, 5.833, 21.638], [9.952, 7.421, 19.323], [5.909, 2.345, 21.448], [7.325, 0.587, 21.93], [3.188, 9.338, 21.636], [10.811, 9.305, 19.287], [5.951, 0.588, 23.397], [8.952, 0.563, 16.708], [3.152, 8.605, 18.188], [8.762, 7.58, 23.457], [5.624, 2.107, 15.185], [8.438, 2.339, 21.643], [3.512, 7.591, 23.455], [4.999, 9.358, 18.129], [4.659, 2.338, 23.034], [2.871, 7.389, 19.838], [2.073, 0.587, 21.93], [7.546, 4.034, 19.85], [3.512, 0.585, 23.455], [9.484, 4.894, 12.376], [0.661, 9.338, 21.444], [5.952, 7.587, 23.401], [8.649, 5.936, 19.474], [8.943, 4.221, 16.837], [3.511, 4.09, 23.465], [4.66, 5.837, 23.034], [9.813, 5.781, 14.314], [5.911, 9.333, 21.441], [4.49, 6.633, 17.926], [3.686, 4.097, 16.633], [2.759, 4.382, 19.798], [0.668, 5.832, 21.451], [10.426, 5.62, 16.257], [0.702, 0.582, 23.404], [8.435, 9.334, 21.648], [3.928, 8.92, 13.473], [9.874, 7.839, 14.976], [6.889, 8.979, 11.756], [6.964, 0.76, 17.444], [8.368, 3.123, 13.022], [2.174, 9.983, 19.27], [8.146, 1.052, 15.003], [9.625, 2.029, 11.627], [10.634, 8.779, 13.142], [4.879, 0.409, 16.524], [10.545, 10.182, 10.49], [3.858, 3.214, 14.651], [6.853, 1.663, 12.882], [5.302, 5.283, 14.906], [9.26, 3.779, 14.897], [6.92, 9.444, 18.945], [0.576, 6.64, 12.91], [9.129, 2.349, 17.647], [10.444, 3.293, 10.036]]}, "run_times": ["melt and quench of 2 cells with the learned potential PET-MAD, 64 runs (163 atoms): 2,035 to 5,457 s each on 4 vCPUs (AMD EPYC, Intel Xeon).", "r²SCAN relaxation, 127 runs (163 atoms): 138 to 1,285 s each on 16 vCPUs (AMD EPYC, Intel Xeon).", "HSE06 single point, 4 runs (163 atoms): 678 to 1,212 s each on 16 vCPUs (Intel Xeon)."]}